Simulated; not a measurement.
{"formula": "Cs3NaRe6(CN)6Se8", "space_group": "Pmn2_1", "property": "relaxed structure and formation energy", "method": {"name": "r²SCAN", "program": "our DFT code", "known_error": "On compounds other than oxides and halides in our tests, it missed measured formation enthalpies by 0.06 eV per atom and volumes by 1.6% on average. Its competing phases and elements may have used any of our builds. Put on one zero, their energies agreed within 0.13 meV per atom in nine of ten, but about one magnetic run in fifty ended in another state."}, "notes": ["A learned potential took the relaxation's first steps, and DFT finished it. No distortion of lower symmetry was looked for, except any that an order of spins or orbitals brings, so the crystal may be unstable against one.", "The values with spin–orbit coupling rest on a further run, with no atom moved. All the others leave it out. In our tests on six compounds, our DFT code and VASP differed by 0.01 eV per atom on average in the coupling's effect on the formation energy.", "The hull is built from a list of measured and predicted phases of these elements, in the same method. Most of those were relaxed by a learned potential and then loosely by DFT, which in a few left the potential's cell as it was.", "In our tests the cohesive energies of 22 transition metals missed by 0.4 eV per atom on average, and a compound carries its elements' errors in proportion.", "A label such as Cs1 counts that element's sites, in the structure's order.", "Our list of phases has no other structure of this formula, so none was compared.", "The gap in r²SCAN is typically 20 to 30% too narrow, by our tests.", "With spin–orbit coupling a gap in r²SCAN is usually too narrow, so it needn't be nearer the real one than the gap without."], "caution": "Some of these results are doubtful; see the notes after them.", "values": {"formation_energy_eV_per_atom": -0.486, "energy_above_hull_meV_per_atom": 0, "cohesive_energy_eV_per_atom": 5.25, "band_gap_eV": 2.24, "gap_is_direct": true, "least_direct_gap_eV": 2.24, "density_g_per_cm3": 5.44, "volume_Å3_per_atom": 23.68, "magnetic_order": "none", "formation_energy_with_spin_orbit_eV_per_atom": -0.469, "band_gap_with_spin_orbit_eV": 2.09, "least_direct_gap_with_spin_orbit_eV": 2.09, "dimensions_of_bonding": 3, "is_polar": true, "nearest_neighbours_Å": {"C–N": 1.17, "Re–C": 2.09, "Na–N": 2.49, "Re–Se": 2.52, "Cs–N": 3.14}, "neighbours": {"Cs1": "4 N (1 at 3.14, 1 at 3.46 and 2 at 3.47 Å), 4 C (2 at 3.58, 1 at 3.74 and 1 at 3.81 Å) and 5 Se (2 at 3.60, 2 at 3.76 and 1 at 4.28 Å) [2 more C at 4.21 Å]", "Cs2": "4 N at 3.16 to 3.69 Å, 4 C at 3.56 to 3.80 Å and 5 Se at 3.67 to 4.17 Å [1 more C at 4.44 Å]", "Na": "5 N (2 at 2.49, 2 at 2.53 and 1 at 2.57 Å) [NaN₅ square pyramid]", "Re1, Re2, Re3 and Re4": "1 C at 2.09 to 2.10 Å, 4 Se at 2.52 to 2.55 Å and 4 Re at 2.63 to 2.64 Å", "C1, C2 and C4": "1 N at 1.17 Å and 1 Re at 2.09 to 2.10 Å (N–C–Re 172 to 174°)", "C3": "1 N at 1.17 Å, 1 Re at 2.09 Å (N–C–Re 175°) and 2 Cs at 3.56 and 3.58 Å", "N1": "1 C at 1.17 Å and 3 Cs (1 at 3.14 and 2 at 3.41 Å)", "N2": "1 C at 1.17 Å, 1 Na at 2.57 Å and 3 Cs (1 at 3.46 and 2 at 3.69 Å)", "N3": "1 C at 1.17 Å, 1 Na at 2.53 Å and 2 Cs at 3.22 and 3.47 Å", "N4": "1 C at 1.17 Å, 1 Na at 2.49 Å and 1 Cs at 3.16 Å", "Se1": "3 Re (2 at 2.54 and 1 at 2.55 Å) and 1 Cs at 4.28 Å", "Se2, Se3 and Se4": "3 Re at 2.53 to 2.55 Å and 2 Cs at 4.02 to 4.17 Å", "Se5 and Se6": "3 Re at 2.52 to 2.54 Å and 2 Cs at 3.60 to 4.00 Å"}, "lowest_mixture_of_other_formulas": [{"formula": "Cs4Re6Se13", "space_group": "C2/c", "share_of_atoms": 0.453, "formation_energy_eV_per_atom": -0.804, "structure_is_from": "the Materials Project"}, {"formula": "C", "share_of_atoms": 0.2}, {"formula": "NaReN2", "space_group": "P6_3/mmc", "share_of_atoms": 0.133, "formation_energy_eV_per_atom": -0.493, "structure_is_from": "our own calculations"}, {"formula": "N2", "space_group": "Pa-3", "share_of_atoms": 0.117, "formation_energy_eV_per_atom": -0.016, "structure_is_from": "the Materials Project"}, {"formula": "Re3N", "space_group": "P-6m2", "share_of_atoms": 0.065, "formation_energy_eV_per_atom": -0.103, "structure_is_from": "the Materials Project"}, {"formula": "Cs2Se", "space_group": "Fm-3m", "share_of_atoms": 0.032, "formation_energy_eV_per_atom": -1.285, "structure_is_from": "the Materials Project"}], "energy_above_that_mixture_meV_per_atom": -7}, "structure": {"cell": {"a": 11.381, "b": 8.907, "c": 14.017}, "sites": [["Cs", "2a", 0, 0.0602, 0], ["Cs", "4b", 0.2339, 0.4438, 0.2646], ["Na", "2a", 0, 0.5545, -0.006], ["Re", "2a", 0, 0.0538, 0.3987], ["Re", "2a", 0, 0.9124, 0.6489], ["Re", "4b", 0.1158, 0.122, 0.5549], ["Re", "4b", 0.1158, 0.844, 0.4922], ["C", "2a", 0, 0.1569, 0.2651], ["C", "2a", 0, 0.8124, 0.7848], ["C", "4b", 0.2461, 0.303, 0.9607], ["C", "4b", 0.2453, 0.7317, 0.0834], ["N", "2a", 0, 0.2302, 0.1961], ["N", "2a", 0, 0.7445, 0.8561], ["N", "4b", 0.1638, 0.3775, 0.946], ["N", "4b", 0.1622, 0.657, 0.0941], ["Se", "2a", 0, 0.1846, 0.7051], ["Se", "2a", 0, 0.3185, 0.4645], ["Se", "2a", 0, 0.6479, 0.5832], ["Se", "2a", 0, 0.7825, 0.3418], ["Se", "4b", 0.2209, 0.0508, 0.4019], ["Se", "4b", 0.2218, 0.9178, 0.6444]], "relaxed_in": "r²SCAN", "before_relaxation": {"source": "a calculated one from the Materials Cloud three-dimensional crystals database, as copied in the data set Massive Atomic Diversity", "space_group": "Pmn2_1", "cell": {"a": 11.271, "b": 8.87, "c": 13.741}, "sites": [["Cs", "2a", 0, 0.0719, 0], ["Cs", "4b", 0.2342, 0.4362, 0.2735], ["Na", "2a", 0, 0.5526, 0.0045], ["Re", "2a", 0, 0.0587, 0.4034], ["Re", "2a", 0, 0.9123, 0.6579], ["Re", "4b", 0.1171, 0.1249, 0.5636], ["Re", "4b", 0.1171, 0.8462, 0.4974], ["C", "2a", 0, 0.1615, 0.2689], ["C", "2a", 0, 0.8116, 0.7941], ["C", "4b", 0.2461, 0.3003, 0.9646], ["C", "4b", 0.246, 0.7285, 0.0944], ["N", "2a", 0, 0.2337, 0.197], ["N", "2a", 0, 0.7438, 0.8679], ["N", "4b", 0.1636, 0.3778, 0.9489], ["N", "4b", 0.164, 0.6492, 0.1078], ["Se", "2a", 0, 0.1837, 0.7159], ["Se", "2a", 0, 0.3222, 0.4731], ["Se", "2a", 0, 0.6492, 0.5882], ["Se", "2a", 0, 0.7884, 0.3448], ["Se", "4b", 0.2224, 0.0553, 0.4077], ["Se", "4b", 0.2232, 0.9186, 0.6527]]}}, "notes_on_the_results": {"notes": ["Through its 5 N, Na shares no corner. Through its 4 Se, each Re shares edges with 4 Re. That count leaves out Cs and C.", "The formation energy is relative to bcc Cs, bcc Na, hcp Re, graphite, N₂ molecules and trigonal Se.", "No moments survive from a start with parallel spins.", "The band gap is direct, at Γ.", "Its band edges weren't searched for again with spin–orbit coupling, so its gap with that may be too wide."]}, "run_times": {"relaxation_and_ground_state": ["The learned potential PET-MAD, first guess at the structure, which DFT may not use (60 atoms): 24 s on 4 vCPUs (AMD EPYC).", "Our DFT code, r²SCAN single point, 3 runs (60 atoms): from 27 s (36 k-points) to 46 s (8 k-points, spin-polarised) on 16 vCPUs, summing to 1.7 min.", "Our DFT code, r²SCAN relaxation (60 atoms, 8 k-points, 5 steps): 61 s on 16 vCPUs (Intel Xeon).", "Our DFT code, r²SCAN single point with band energies, 2 runs (60 atoms, 8 k-points): 66 s (bands at 15 k-points) and 71 s (bands at 52 k-points) on 16 vCPUs.", "Our DFT code, r²SCAN+SOC single point with band energies (60 atoms, 8 k-points, bands at 11 k-points): 4.2 min on 16 vCPUs (Intel Xeon).", "Together these used 2.5 vCPU-hours."]}}